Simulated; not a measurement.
{"formula": "NiSnO3", "space_group": "R3c", "property": "surface energy and band edges", "of": {"face": "(1 1 -2 0)", "termination": "O, with 2 O at 0.25 Å beneath it as cut"}, "method": {"name": "r²SCAN+U (U = 2.4 eV on Ni) on a slab, with HSE06 for the band edges that are marked so", "program": "dft", "known_error": "Magnets with a gap are untested, and on ten faces of other crystals ionisation energies were on average 0.8 eV too low in r²SCAN and 0.4 eV off in HSE06, and up to 1.7 and 1.1 too low. No slab in those tests had a U."}, "notes": ["Those differ slightly, which adds to the error of any difference between the runs, and can by itself fail a check.", "The slab was started in the crystal's magnetic order, and no other was tried at the face.", "The band edges are the crystal's own, and leave out the face's states in the gap.", "The moments are sizes, for each element's outermost atoms, however deep those lie. Each is within a sphere whose radius is about 0.4 of its atom's shortest bond, so a change in that bond at the face changes the value by that alone.", "The cut breaks 9.5 Ni–O (2.05 to 2.13 Å) and 9.5 Sn–O (2.03 to 2.13 Å) bonds per nm², for the two new faces together.", "With a U, the d or f electrons at a face may have several states, and no other was sought.", "The slab is bare and stoichiometric. A learned potential (PET-OMat) chose its cut and starting positions, from which r²SCAN+U relaxed it, with its middle held. A reconstruction may have been missed.", "The values leave out spin–orbit coupling.", "The remaining notes are on the crystal's structure and ground state.", "In our tests on oxides of divalent Mn or Ni, the gap in r²SCAN with a U was mostly too narrow, by up to 1.8 eV.", "r²SCAN+U can choose the wrong magnetic order, or give one to a crystal that really has none."], "caution": "The crystal's structure or ground state is in some doubt; see the notes after the results.", "structure": {"cell": {"a": 5.221, "c": 14.012}, "sites": [["Ni", "6a", 0, 0, 0], ["Sn", "6a", 0, 0, 0.2048], ["O", "18b", 0.0332, 0.3647, 0.2691]], "relaxed_in": "r²SCAN+U (U = 2.4 eV on Ni)", "starting_structure": "a calculated one from the Alexandria database", "slab": {"atoms": 60, "thickness_A": 15.7, "surface_cell": {"a": 5.56, "b": 7.63, "gamma": 85.1}}}, "values": {"surface_energy_J_per_m2": 1.78, "ionisation_energy_eV": 7.62, "electron_affinity_eV": 5.57, "ionisation_energy_hse06_eV": 8.26, "electron_affinity_hse06_eV": 5.32, "gap_at_face_eV": 1.16, "filled_surface_states_above_valence_top_eV": 0.79, "empty_surface_states_below_conduction_bottom_eV": 0.1, "tensile_surface_stress_averaged_over_directions_N_per_m": 1.4, "outer_atoms_move_out_from_slab_middle_A": {"O": -0.04}, "moment_within_spheres_of_topmost_atoms_μB": {"Ni": 1.65}, "their_moment_within_spheres_in_the_crystal_μB": {"Ni": 1.68}}, "ground_state": {"method": "r²SCAN+U", "program": "dft", "energy_above_hull_meV_per_atom": 22, "magnetic_order": "antiferromagnetic"}, "notes_on_the_results": {"notes": ["The remaining notes are on the crystal's structure and ground state.", "Learned potentials relaxed some other structures of this formula and put them higher, and DFT didn't calculate them, so one may still be lower."]}, "run_times": {"this_property": ["The learned potential PET-OMat, first guess at the structure, which DFT may not use (10 atoms): 12 s on 4 vCPUs (AMD EPYC).", "The learned potential PET-OMat, screening and relaxations of candidate slabs, 4 runs (at most 96 atoms): from 55 s (1 face) to 4.0 min (13 faces) on 16 vCPUs, summing to 7.4 min.", "r²SCAN+U relaxation in a fixed cell, 8 runs (spin-polarised, cell with vacuum): from 38 s (30 atoms, 16 k-points, 5 steps) to 16 min (100 atoms, 28 k-points, 6 steps) on 16 vCPUs (AMD EPYC), summing to 32 min.", "r²SCAN+U single point, 17 runs (spin-polarised): from 26 s (40 atoms, 6 k-points, cell with vacuum) to 9.4 min (60 atoms, 66 k-points, cell with vacuum) on 16 vCPUs (AMD EPYC), summing to 52 min.", "r²SCAN+U single point, 5 runs (spin-polarised): from 20 s (10 atoms, 96 k-points) to 66 s (20 atoms, 72 k-points) on 4 vCPUs (AMD EPYC), summing to 2.7 min.", "r²SCAN+U single point, 2 runs (100 atoms, 66 k-points, spin-polarised, cell with vacuum): 19 min each on 32 vCPUs (AMD EPYC).", "r²SCAN+U single point with band energies (60 atoms, 12 k-points, bands at 29 k-points, spin-polarised, cell with vacuum): 2.6 min on 16 vCPUs (AMD EPYC).", "r²SCAN+U single point with band energies (10 atoms, 4×4×4 k-mesh, bands at 1 k-point, spin-polarised): 12 s on 4 vCPUs (AMD EPYC).", "HSE06 single point with band energies (10 atoms, 4×4×4 k-mesh, bands at 1 k-point, spin-polarised): 40 s on 16 vCPUs (AMD EPYC).", "HSE06 single point, 2 runs (spin-polarised, cell with vacuum): 23 min (40 atoms, 6 k-points) and 2.5 h (30 atoms, 16 k-points) on 16 vCPUs (AMD EPYC).", "r²SCAN+U single point (50 atoms, 16 k-points, spin-polarised, cell with vacuum): 5.8 min on 16 vCPUs (AMD EPYC).", "r²SCAN+U single point (50 atoms, 110 k-points, spin-polarised, cell with vacuum): 21 min on 32 vCPUs (AMD EPYC).", "HSE06 single point, unfinished (60 atoms, 12 k-points, spin-polarised, cell with vacuum): 6.6 h on 16 vCPUs (AMD EPYC).", "Together these used 209 vCPU-hours.", "These runs were for 5 cuts of its faces together."]}}